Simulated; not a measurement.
{"formula": "Mo2OsB2", "space_group": "Pnnm", "property": "Bader charges", "method": {"name": "r²SCAN, with Bader's analysis of the density", "program": "our DFT code", "known_error": "In our tests on over 100 crystals, our DFT code's and VASP's mean charges of an element differed by 0.01 e in the median, and by about 0.3 e at most, in perchlorates, where our DFT code's match a calculation with all the electrons."}, "notes": ["Sites are numbered by element in the order of the structure's list, and are given only where an element's atoms differ by 0.05 e or more.", "A Bader charge is not an oxidation state: in a salt it's usually smaller, and in an alloy it also counts how the atoms share the space.", "Our own script averages the atoms' charges, and gives any maximum of the density on a bond between two like atoms of a non-metal or metalloid to those atoms.", "Electrons between the atoms, as in an electride, count as an atom's unless the density has a maximum there.", "The values leave out spin–orbit coupling."], "values": {"mean_charges_e": {"Mo": 0.87, "Os": -0.53, "B": -0.6}, "charges_of_unlike_sites_e": {"B1": -0.55, "B2": -0.66}, "mean_basin_volumes_Å3": {"Mo": 12.1, "Os": 16.2, "B": 7.6}}, "structure": {"cell": {"a": 7.539, "b": 9.607, "c": 3.063}, "sites": [["Mo", "4g", 0.0759, 0.1392, 0], ["Mo", "4g", 0.3074, 0.8687, 0], ["Os", "4g", 0.1184, 0.6064, 0], ["B", "4g", 0.3782, 0.2664, 0], ["B", "4g", 0.3855, 0.4602, 0]], "relaxed_in": "r²SCAN", "starting_structure": "a calculated one from the Materials Project"}, "ground_state": {"method": "r²SCAN", "program": "our DFT code", "energy_above_hull_meV_per_atom": 50, "magnetic_order": "none"}, "run_times": {"this_property": ["Our DFT code, r²SCAN single point with Bader charges (20 atoms, 400 k-points): 30 s on 16 vCPUs (AMD EPYC)."]}}